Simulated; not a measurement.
{"formula": "Ra2ScO3F", "space_group": "I4mm", "property": "effective masses", "method": {"name": "r²SCAN without spin–orbit coupling or phonons, as the bare bands' conductivity masses, averaged over each edge's carriers at 300 K", "program": "The DFT code and BoltzTraP2 26.3.1"}, "notes": ["A carrier's mass is the harmonic mean over directions.", "The distance to the next band is the least at one k-point, among the states within 0.1 eV of the edge.", "Spin–orbit coupling on its heavy atoms can change the masses markedly.", "Coordinates of k are in the reciprocal axes of the conventional cell.", "The remaining notes are on the crystal's structure and ground state.", "Nearly all the compounds of Ra from which the hull is built are copies of like elements' compounds, so a missing competing phase is likelier than usual.", "The gap in r²SCAN is typically 20 to 30% too narrow, by our tests."], "caution": "Some of these results are doubtful; see the notes after them.", "structure": {"cell": {"a": 4.2, "c": 14.019}, "sites": [["Ra", "2a", 0, 0, 0], ["Ra", "2a", 0, 0, 0.2754], ["Sc", "2a", 0, 0, 0.6268], ["O", "2a", 0, 0, 0.4834], ["O", "4b", 0, 0.5, 0.1454], ["F", "2a", 0, 0, 0.8005]], "relaxed_in": "r²SCAN", "starting_structure": "a calculated one, made by putting other elements into a structure from the Materials Project or the Crystallography Open Database, with its cell estimated from like compounds, by learned potentials and a fit to DFT's volumes"}, "values": {"electron_mass_mₑ": 0.49, "electron_masses_by_direction_mₑ": {"in the ab plane": 0.45, "along c": 0.59}, "electron_density_of_states_mass_mₑ": 0.71, "effective_density_of_conduction_states_at_300_K_per_cm3": 1.5e+19, "conduction_bottom_at": "zone-boundary point k = (0, 0, 1)", "distance_to_the_next_conduction_band_eV": 0.38, "hole_mass_mₑ": 3.1, "hole_masses_by_direction_mₑ": {"in the ab plane": 2.2, "along c": 22}, "hole_density_of_states_mass_mₑ": 6.4, "effective_density_of_valence_states_at_300_K_per_cm3": 4.1e+20, "valence_top_at": "zone-boundary point k = (0.5, 0.5, 0)", "distance_to_the_next_valence_band_eV": 0.18}, "ground_state": {"method": "r²SCAN", "program": "dft", "energy_above_hull_meV_per_atom": 0, "magnetic_order": "none"}, "notes_on_the_results": {"notes": ["HSE06 puts the conduction bottom at Γ, so the electrons' masses may differ from these."], "on_the_method": {"known_error": "We have no test on bands as narrow as its holes', whose masses depend strongly on the functional, and whose real carriers often hop as small polarons, while in our tests the electrons' masses of 12 semiconductors were 8% off HSE06's."}}, "run_times": {"this_property": ["r²SCAN single point with band energies, 5 runs (7 atoms, 72 k-points): from 8 s (bands at 1 k-point) to 45 s (bands at 247 k-points) on 4 vCPUs (Intel Xeon), summing to 1.9 min.", "r²SCAN single point with band energies, 2 runs (7 atoms, 72 k-points, bands at 320 k-points): 8 to 10 s each on 16 vCPUs (AMD EPYC).", "BoltzTraP2, band interpolation and Boltzmann transport (7 atoms, 5 bands, 487 irreducible k-points): 25 s on 4 vCPUs (Intel Xeon).", "Together these used 14 vCPU-minutes."]}}